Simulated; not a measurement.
{"formula": "RbBa2P5O15", "space_group": "Pc", "property": "band gap", "method": {"name": "HSE06, without phonons or spin–orbit coupling, but for the values that name the coupling", "program": "dft", "known_error": "In our tests on 19 crystals other than halides to which it gave over 6 eV, HSE06 missed the measured gap, mostly an edge of absorption, by 0.65 eV on average, and was usually too narrow."}, "notes": ["Coordinates of k are in the reciprocal axes of the conventional cell."], "structure": {"cell": {"a": 8.716, "b": 7.334, "c": 13.935, "beta": 128.48}, "sites": [["Rb", "2a", 0, 0.1412, 0.0004], ["Ba", "2a", 0.1829, 0.3402, 0.3788], ["Ba", "2a", 0.5922, 0.3707, 0.2904], ["P", "2a", 0.0921, 0.3933, 0.6082], ["P", "2a", 0.3924, 0.158, 0.985], ["P", "2a", 0.4161, 0.152, 0.7836], ["P", "2a", 0.7601, 0.3456, 0.6195], ["P", "2a", 0.8058, 0.0494, 0.1866], ["O", "2a", 0.1987, 0.455, 0.1986], ["O", "2a", 0.2353, 0.2242, 0.646], ["O", "2a", 0.2953, 0.013, 0.4789], ["O", "2a", 0.3289, 0.2117, 0.8533], ["O", "2a", 0.361, 0.3239, 0.0338], ["O", "2a", 0.4242, 0.049, 0.2773], ["O", "2a", 0.5777, 0.3591, 0.4899], ["O", "2a", 0.5896, 0.2674, 0.8291], ["O", "2a", 0.621, 0.1231, 0.0555], ["O", "2a", 0.7587, 0.1634, 0.6816], ["O", "2a", 0.8112, 0.1244, 0.2882], ["O", "2a", 0.8167, 0.4961, 0.7075], ["O", "2a", 0.9364, 0.2987, 0.616], ["O", "2a", 0.979, 0.0825, 0.1922], ["O", "2a", 0.9947, 0.435, 0.4769]], "relaxed_in": "r²SCAN", "starting_structure": "a measured one from the Crystallography Open Database"}, "values": {"band_gap_eV": 7.14, "gap_type": "indirect", "valence_top_at": "zone-boundary point k = (0.5, 0.5, 0)", "conduction_bottom_at": "Γ", "least_direct_gap_eV": 7.18, "least_direct_gap_at": "Γ", "band_gap_with_spin_orbit_eV": 7.14}, "ground_state": {"method": "r²SCAN", "program": "dft", "energy_above_hull_meV_per_atom": 5, "band_gap_eV": 6.0, "magnetic_order": "none"}, "notes_on_the_results": {"notes": ["Spin–orbit coupling doesn't change the gap in r²SCAN on this structure, and so is taken not to change HSE06's."]}, "run_times": {"this_property": ["HSE06 single point with band energies (46 atoms, 8 k-points, bands at 5 k-points): 4.5 min on 16 vCPUs (Intel Xeon).", "r²SCAN+SOC single point with band energies (46 atoms, 18 k-points, with a search for the band edges over many further k-points): 3.9 min on 16 vCPUs (AMD EPYC).", "Together these used 2.2 vCPU-hours.", "Of these, the runs added for a study of the band edges with spin–orbit coupling (methods run: r²SCAN+SOC) used 62 vCPU-minutes.", "A calculation may also rest on runs that weren't added for it."]}}